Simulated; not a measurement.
{"formula": "Rb2Na2CmO4", "space_group": "C2/m", "property": "relaxed structure and formation energy", "method": {"name": "r²SCAN", "program": "dft", "known_error": "On compounds of Pa to Cm in our tests, with or without rVV10, it missed over 50 measured formation enthalpies by 0.07 to 0.08 eV per atom and 147 volumes by 2.2% on average."}, "notes": ["DFT took every step of the relaxation. No distortion of lower symmetry was looked for, except any that an order of spins or orbitals brings, so the crystal may be unstable against one.", "The values with spin–orbit coupling rest on a further run, with no atom moved and the spins started along c. All the others leave it out. With Pa to Cm we haven't tested the coupling's effect on the formation energy against measurement, and it can differ much between functionals and between programs.", "The hull is built from a list of measured and predicted phases of these elements, in the same method. Most of those were relaxed by a learned potential and then loosely by DFT, which in a few left the potential's cell as it was.", "In our tests the cohesive energies of Th to Cm missed by up to 1 eV per atom.", "The density takes Cm's mass number as 247.", "A label such as O1 counts that element's sites, in the structure's order.", "Our list of phases has no other structure of this formula, so none was compared.", "Nearly all the compounds of Cm from which the hull is built are copies of like elements' compounds, so a missing competing phase is likelier than usual.", "A partly filled 5f shell has several states in r²SCAN, and a calculation can end in one that is up to 0.1 eV per atom above the lowest, with another gap and another ranking of the magnetic orders.", "The moments on curium are the spins alone, without the orbital moment, which opposes the spin and is usually as large or larger. The real moments on curium, and their order, may be quite different, or they may vanish.", "Curium has no stable isotope, so this crystal is radioactive.", "r²SCAN can choose the wrong magnetic order, or give one to a crystal that really has none."], "values": {"formation_energy_eV_per_atom": -1.934, "energy_above_hull_meV_per_atom": 4, "cohesive_energy_eV_per_atom": 4.02, "band_gap_eV": 0.49, "gap_is_direct": false, "least_direct_gap_eV": 0.51, "density_g_per_cm3": 5.27, "volume_Å3_per_atom": 18.5, "magnetic_order": "antiferromagnetic", "kind_of_order_is_decided_in_this_method": true, "net_moment_μB_per_formula_unit": 0.0, "formation_energy_with_spin_orbit_eV_per_atom": -1.957, "band_gap_with_spin_orbit_eV": 0.52, "dimensions_of_bonding": 3, "is_polar": false, "nearest_neighbours_Å": {"Cm–O": 2.14, "Na–O": 2.23, "Rb–O": 2.74}, "neighbours": {"Rb": "5 O (1 at 2.74, 2 at 2.88 and 2 at 2.95 Å)", "Na": "4 O (1 at 2.23, 2 at 2.28 and 1 at 2.32 Å) [NaO₄, with angles of 89, 104, 108 and 157°]", "Cm": "6 O (2 at 2.14 and 4 at 2.40 Å, the nearest two 180° apart) [CmO₆ octahedron, uneven bonds, angles 80 to 100°]", "O1": "1 Cm at 2.14 Å, 3 Na (2 at 2.28 and 1 at 2.32 Å) and 2 Rb at 2.88 Å", "O2": "1 Na at 2.23 Å, 2 Cm at 2.40 Å and 3 Rb (1 at 2.74 and 2 at 2.95 Å)"}, "shortest_distances_of_other_pairs_Å": {"Na–Na": 2.83, "Na–Cm": 3.22, "Rb–Na": 3.51, "Rb–Rb": 3.58, "Cm–Cm": 3.69, "Rb–Cm": 3.83}, "lowest_mixture_of_other_formulas": [{"formula": "Na5CmO5", "space_group": "C2/m", "share_of_atoms": 0.489, "formation_energy_eV_per_atom": -1.922, "structure_is_by_analogy": true}, {"formula": "Rb5CmO4", "space_group": "Pmmn", "share_of_atoms": 0.333, "formation_energy_eV_per_atom": -1.745, "structure_is_by_analogy": true}, {"formula": "RbCmO2", "space_group": "R-3m", "share_of_atoms": 0.089, "formation_energy_eV_per_atom": -2.72, "structure_is_by_analogy": true}, {"formula": "Rb3CmO4", "space_group": "P2/c", "share_of_atoms": 0.089, "formation_energy_eV_per_atom": -1.963, "structure_is_by_analogy": true}], "energy_above_that_mixture_meV_per_atom": 4}, "structure": {"cell": {"a": 13.098, "b": 3.689, "c": 8.985, "beta": 129.92}, "sites": [["Rb", "4i", 0.1717, 0, 0.7798], ["Na", "4i", 0.3553, 0, 0.6191], ["Cm", "2a", 0, 0, 0], ["O", "4i", 0.1905, 0, 0.2839], ["O", "4i", 0.4372, 0, 0.0971]], "relaxed_in": "r²SCAN", "before_relaxation": {"source": "a guess, made by putting other elements into another crystal's structure, with its cell estimated from like compounds, by learned potentials and a fit to DFT's volumes", "space_group": "C2/m", "cell": {"a": 12.975, "b": 3.671, "c": 9.084, "beta": 129.67}, "sites": [["Rb", "4i", 0.1695, 0, 0.776], ["Na", "4i", 0.3496, 0, 0.6204], ["Cm", "2a", 0, 0, 0], ["O", "4i", 0.1987, 0, 0.2882], ["O", "4i", 0.4398, 0, 0.093]]}}, "notes_on_the_results": {"notes": ["Through its 4 O, Na shares edges with 2 Na and 2 Cm, and corners with 2 Na (Na–O–Na 108°) and 1 Cm. Through its 6 O, Cm shares edges with 4 Na and 2 Cm, and corners with 2 Na. That count leaves out Rb.", "The formation energy is relative to bcc Rb, bcc Na, antiferromagnetic distorted double hcp Cm and O₂ molecules.", "The relaxed crystal is itself among the listed phases, one built by analogy with a form of Rb₂Na₂CeO₄.", "Its gap is called direct or indirect in the zone of the magnetic cell, which is twice as large as the crystal's primitive cell and folds its bands. r²SCAN puts the filled 5f levels of curium too high and the empty ones too low, so the real gap may be much wider than r²SCAN's, as it was by 1.5 to 2 eV in our tests of three dioxides.", "Spin–orbit coupling changes the gap by at most a third, and on average narrows the direct gaps by under a third of the least one, so the bands are taken not to be inverted by it."]}, "run_times": {"relaxation_and_ground_state": ["r²SCAN single point, 8 runs (spin-polarised): from 22 s (9 atoms, 81 k-points, light settings) to 46 s (18 atoms, 40 k-points, light settings) on 4 vCPUs (Intel Xeon), summing to 4.5 min.", "r²SCAN single point, 7 runs (spin-polarised): from 10 s (18 atoms, 48 k-points, light settings) to 61 s (36 atoms, 32 k-points, light settings) on 16 vCPUs, summing to 3.2 min.", "r²SCAN relaxation (9 atoms, 240 k-points, spin-polarised, 10 steps): 1.9 min on 16 vCPUs (Intel Xeon).", "r²SCAN single point with band energies, 3 runs (18 atoms, spin-polarised): from 9 s (36 k-points, bands at 14 k-points) to 91 s (144 k-points, bands at 198 k-points) on 16 vCPUs, summing to 2.5 min.", "r²SCAN+SOC single point with band energies, 2 runs (18 atoms, 36 k-points): 3.5 min (bands at 14 k-points) and 11 min (with a search for the band edges over many further k-points) on 16 vCPUs.", "Together these used 6.3 vCPU-hours."]}}